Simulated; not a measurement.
{"formula": "Cs2CdGe3Se8", "space_group": "P2_12_12_1", "property": "the gap and the moments in a hybrid functional", "method": {"name": "a hybrid functional, starting from the crystal as relaxed in r²SCAN+rVV10", "program": "dft", "settings": {"hybrid": "PBE0"}, "run_in": "PBE0", "as_run": ["The DFT code calculated the crystal as relaxed in r²SCAN+rVV10, with no atom moved, in PBE0, which has 25% exact exchange at every range, with the rest of exchange and correlation from PBE."], "in_general": "Bands and any moments are made self-consistent in the hybrid from the ground state's magnetic order, with atoms held and without spin–orbit coupling. The less a crystal screens, the more exact exchange it needs. In our tests against 125 nonmagnetic solids' measured gaps, HSE06 was mostly nearer where PBE0 gave under 5 eV, which averaged 0.5 too wide. PBE0 was nearer above. Beyond 6.5 eV both fell short. The DFT code gives the levels and the moments, and our own scripts find the band edges among them."}, "notes": ["The DFT code calculated the crystal as relaxed in r²SCAN+rVV10, with no atom moved, in PBE0, which has 25% exact exchange at every range, with the rest of exchange and correlation from PBE."], "values": {"band_gap_by_PBE0_in_eV": 3.07}, "structure": {"cell": {"a": 7.716, "b": 12.597, "c": 17.847}, "sites": [["Cs", "4a", 0.2307, 0.1874, 0.3472], ["Cs", "4a", 0.2446, 0.1187, 0.9492], ["Cd", "4a", 0.0176, 0.0014, 0.6534], ["Ge", "4a", 0.0178, 0.5272, 0.3452], ["Ge", "4a", 0.2368, 0.5532, 0.675], ["Ge", "4a", 0.2412, 0.5633, 0.0167], ["Se", "4a", 0.0049, 0.9121, 0.2635], ["Se", "4a", 0.0005, 0.401, 0.4477], ["Se", "4a", 0.0065, 0.1279, 0.7717], ["Se", "4a", 0.0138, 0.1275, 0.5341], ["Se", "4a", 0.2177, 0.3687, 0.6408], ["Se", "4a", 0.2246, 0.1361, 0.1509], ["Se", "4a", 0.2317, 0.3785, 0.0496], ["Se", "4a", 0.2409, 0.365, 0.8414]], "relaxed_in": "r²SCAN+rVV10", "starting_structure": "a measured one from the Crystallography Open Database"}, "notes_on_the_results": {"notes": ["Band gap (PBE0): 3.07 eV, indirect, from a point near k = (0, 0.31, 0) to Γ. At their nearest, the two edges' k-points lie 0.15 Å⁻¹ apart. The least direct gap is 3.11 eV, at Γ. r²SCAN+rVV10's own gap is 1.83 eV, and its least direct gap is 1.85 eV. Here k is in the reciprocal axes of the conventional cell."]}, "run_times": {"this_calculation": ["PBE0 single point with band energies (56 atoms, 4 k-points, bands at 2 k-points): 3.5 min on 32 vCPUs (AMD EPYC)."]}}